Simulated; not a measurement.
{"formula": "Tl4Ta2S11", "space_group": "P-1", "property": "relaxed structure and ground state", "method": {"name": "BEEF-vdW", "program": "VASP 6.6.1", "in_general": "The crystal is relaxed with density functional theory in VASP, a plane-wave PAW code, using BEEF-vdW, a nonlocal van der Waals functional that was trained on molecules, solids and surfaces, with spin. DFT starts from a learned potential's guess (PET-MAD or PET-OMat) where that lies near the starting structure, and from the starting structure too where the guess goes far. A few collinear magnetic orders are tried wherever a moment survives, and the relaxation keeps the starting symmetry unless such an order lowers it. All this is at 0 K, for perfectly ordered crystals, without zero-point energy, spin–orbit coupling or a Hubbard U. VASP gives the energies, forces and stresses, and our own optimiser moves the atoms and the cell, with the stress corrected for the finite cutoff.", "caveats": ["Spin–orbit coupling, which is left out, may narrow this gap. In our tests on 202 insulators with thallium, pooled over methods from PBE and r²SCAN to hybrids and G₀W₀, it took 0.15 eV off the gap in the median, and up to 1.0."]}, "structure": {"cell": {"a": 8.399, "b": 9.209, "c": 13.654, "alpha": 71.58, "beta": 88.87, "gamma": 84.75}, "sites": [["Tl", "2i", -0.0086, 0.2702, 0.3893], ["Tl", "2i", 0.267, 0.5722, 0.9167], ["Tl", "2i", 0.2807, 0.0429, 0.9226], ["Tl", "2i", 0.4534, 0.2347, 0.5304], ["Ta", "2i", 0.1646, 0.8928, 0.3068], ["Ta", "2i", 0.3714, 0.6452, 0.1916], ["S", "2i", 0.012, 0.3114, 0.6211], ["S", "2i", 0.0802, 0.9287, 0.7548], ["S", "2i", 0.1134, 0.5781, 0.1474], ["S", "2i", 0.1155, 0.8124, 0.128], ["S", "2i", 0.1322, 0.1362, 0.1664], ["S", "2i", 0.2248, 0.9606, 0.4493], ["S", "2i", 0.2288, 0.6076, 0.3841], ["S", "2i", 0.4084, 0.498, 0.691], ["S", "2i", 0.453, 0.3671, 0.2521], ["S", "2i", 0.4432, 0.872, 0.2417], ["S", "2i", 0.5041, 0.2852, 0.9668]], "relaxed_in": "BEEF-vdW", "starting_structure": "a measured one from the Crystallography Open Database", "before_relaxation": {"space_group": "P-1", "cell": {"a": 7.837, "b": 8.902, "c": 13.176, "alpha": 72.69, "beta": 88.74, "gamma": 85.67}, "sites": [["Tl", "2i", 0.0016, 0.2809, 0.382], ["Tl", "2i", 0.249, 0.5836, 0.9148], ["Tl", "2i", 0.2805, 0.0342, 0.9317], ["Tl", "2i", 0.4362, 0.2377, 0.5264], ["Ta", "2i", 0.1626, 0.8912, 0.3095], ["Ta", "2i", 0.3792, 0.6347, 0.1955], ["S", "2i", 0.027, 0.3195, 0.6167], ["S", "2i", 0.0966, 0.9327, 0.7501], ["S", "2i", 0.104, 0.5601, 0.1519], ["S", "2i", 0.107, 0.8018, 0.13], ["S", "2i", 0.1286, 0.1423, 0.1677], ["S", "2i", 0.2274, 0.9607, 0.4554], ["S", "2i", 0.2299, 0.5995, 0.3903], ["S", "2i", 0.3858, 0.5087, 0.6865], ["S", "2i", 0.4588, 0.3504, 0.2578], ["S", "2i", 0.4595, 0.8722, 0.243], ["S", "2i", 0.4888, 0.2976, 0.967]]}}, "values": {"volume_Å3_per_atom": 29.35, "density_g_per_cm3": 5.1, "formation_energy_eV_per_atom": -0.61, "band_gap_eV": 1.63, "least_direct_gap_eV": 1.66, "magnetic_order": "none"}, "measured": ["Measured at an unlisted temperature: a = 7.837 Å, b = 8.902 Å, c = 13.176 Å, α = 72.69°, β = 88.74° and γ = 85.67° (Teske and Bensch, Zeitschrift für anorganische und allgemeine Chemie 627, 385, 2001; COD 1535383). The relaxed volume is 14.0% larger. In the measured cell, the relaxed fractional coordinates put every atom within 0.20 Å of its measured place."], "notes_on_the_results": {"notes": ["Relaxed Tl₄Ta₂S₁₁: space group P-1, 34 atoms in the primitive cell, 29.35 Å³ per atom, 5.10 g/cm³", "Neighbours: Tl1 has 9 S (4 at 3.18 to 3.31 and 5 at 3.76 to 3.82 Å) [1 more S at 3.98 Å]. Tl2 and Tl3 have 6 S at 3.06 to 3.57 Å [1 more S at 3.82 to 3.85 Å]. Tl4 has 5 S (2 at 3.07 and 3 at 3.50 to 3.61 Å, the nearest two 72° apart) [3 more S at 3.74 Å]. Ta1 and Ta2 have 7 S at 2.30 to 2.81 Å [distorted TaS₇ pentagonal bipyramid]. S1 has 1 S at 2.09 Å, 1 Ta at 2.45 Å (S–S–Ta 67°) and 2 Tl at 3.31 and 3.81 Å. S2 has 1 S at 2.10 Å, 1 Ta at 2.49 Å (S–S–Ta 64°) and 3 Tl (1 at 3.18, 1 at 3.35 and 1 at 3.57 Å). S3 has 1 S at 2.09 Å, 1 Ta at 2.44 Å (S–S–Ta 67°) and 3 Tl (1 at 3.39, 1 at 3.81 and 1 at 3.82 Å). S4 has 1 S at 2.09 Å, 2 Ta at 2.52 and 2.81 Å and 2 Tl at 3.30 and 3.47 Å. S5 has 1 S at 2.10 Å, 1 Ta at 2.44 Å (S–S–Ta 66°) and 2 Tl at 3.76 and 3.85 Å. S6 has 1 Ta at 2.30 Å and 3 Tl (1 at 3.07, 1 at 3.19 and 1 at 3.20 Å). S7 has 1 S at 2.09 Å, 2 Ta at 2.51 and 2.80 Å and 1 Tl at 3.54 Å. S8 has 1 S at 2.10 Å, 1 Ta at 2.46 Å (S–S–Ta 65°) and 4 Tl at 3.50 to 3.79 Å. S9 has 1 S at 2.10 Å, 1 Ta at 2.46 Å (S–S–Ta 65°) and 2 Tl at 3.22 and 3.61 Å. S10 has 2 Ta at 2.50 and 2.52 Å (88° apart) and 2 Tl at 3.07 and 3.17 Å. S11 has 1 Ta at 2.31 Å and 4 Tl at 3.06 to 3.30 Å. The shortest Ta–Ta distance is 3.48 Å and Tl–Ta 3.82 Å.", "Formation energy: −0.610 eV per atom, from hcp Tl (space group P6_3/mmc), bcc Ta (space group Im-3m) and orthorhombic S₈ (space group Fddd).", "Magnetism: no moments survive from a start with parallel spins.", "Band gap (BEEF-vdW): 1.63 eV, indirect, from a point near k = (−0.17, 0.22, 0.04) to a point near k = (−0.23, 0.41, 0.61). At their nearest, the two edges' k-points lie 0.27 Å⁻¹ apart. The least direct gap is 1.66 eV, at a point near k = (−0.23, 0.41, 0.61). Spin–orbit coupling, which is left out, may narrow this gap. In our tests on 202 insulators with thallium, pooled over methods from PBE and r²SCAN to hybrids and G₀W₀, it took 0.15 eV off the gap in the median, and up to 1.0. Here k is in the reciprocal axes of the conventional cell."]}, "run_times": {"this_calculation": ["The learned potential PET-MAD, first guess at the structure, which DFT may not use (34 atoms): 15 s on 4 vCPUs (Intel Xeon).", "VASP, BEEF-vdW single point (34 atoms, 8 k-points, spin-polarised, light settings): 6.8 min on 32 vCPUs (Intel Xeon).", "The learned potential PET-OMat, finite-difference Hessian to precondition DFT's relaxation, 2 runs (34 atoms): 16 to 18 s each on 4 vCPUs (Intel Xeon).", "VASP, BEEF-vdW relaxation, 2 runs (34 atoms): 33 min (8 k-points, 7 steps) and 34 min (24 k-points, 3 steps) on 32 vCPUs (AMD EPYC).", "VASP, BEEF-vdW single point with band energies (34 atoms, 12 k-points, bands at 166 k-points): 56 min on 32 vCPUs (AMD EPYC).", "Together these used 69 vCPU-hours."]}}